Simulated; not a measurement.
{"formula": "NaAl2WO6", "space_group": "C2/c", "property": "refractive index and optical absorption", "method": {"name": "r²SCAN+U by independent particles, moved to HSE06's gap, without excitons, local fields, phonons or spin–orbit coupling", "program": "dft", "known_error": "We have no test on magnets, and in our tests on 54 other crystals with direct gaps over 1.2 eV, it missed the refractive index measured below the gap by 3% on average."}, "notes": ["In a magnet one shift for all transitions is crude, and those within an ion's own shell, which colour many such crystals, are missing. If p, d or f levels of W form a band edge, spin–orbit coupling mixes them, which can brighten a weak or forbidden transition, though not one that parity forbids, and can shrink the spread between polarisations.", "Spin–orbit coupling, which is left out, may change the gap and this spectrum.", "The onsets share the error of HSE06's gap. In our one test on a magnet of a 4d or 5d metal HSE06's gap was about 2 eV wider than the measured one, and in 44 magnetic insulators of 3d metals it missed by 0.7 eV on average.", "The remaining notes are on the crystal's structure and ground state.", "The gap in r²SCAN+U may be too narrow, but a U on Mo or W can also open a gap in a crystal that is really a metal.", "The magnetic orders were compared without spin–orbit coupling, which is strong on W, and can change which is lowest.", "r²SCAN+U can choose the wrong magnetic order, or give one to a crystal that really has none.", "A U can give moments to a compound with one d electron that really has none, as it does the metal SrVO₃, and VO₂, whose ions really pair."], "caution": "Some of these results are doubtful; see the notes after them.", "structure": {"cell": {"a": 9.483, "b": 9.482, "c": 5.174, "beta": 99.42}, "sites": [["Na", "4e", 0, 0.0833, 0.25], ["Al", "8f", 0.1907, 0.4145, 0.3079], ["W", "4e", 0, 0.7321, 0.25], ["O", "8f", 0.0999, 0.2904, 0.0885], ["O", "8f", 0.1261, 0.1191, 0.659], ["O", "8f", 0.1456, 0.4255, 0.629]], "relaxed_in": "r²SCAN+U (U = 3 eV on W)", "starting_structure": "a calculated one from the Alexandria database"}, "values": {"refractive_index_at_long_wavelengths": 1.91, "electronic_permittivity": 3.64, "refractive_index_at_589_nm": 1.96, "refractive_index_at_589_nm_by_polarisation": {"along b": 1.89, "at 19° from a": 1.9, "at 29° from c": 2.1}, "birefringence_at_long_wavelengths": 0.176, "birefringence_at_589_nm": 0.207, "abbe_number": null, "onset_of_direct_absorption_at_1_per_μm_eV": 2.66, "onset_above_band_gap_eV": 0.13, "onset_of_direct_absorption_at_10_per_μm_eV": 4.69, "direct_absorption_at_589_nm_per_μm": 0, "efficiency_of_an_ideal_solar_cell_0.5_μm_thick_by_direct_absorption_percent": 5.3}, "ground_state": {"method": "r²SCAN+U", "program": "dft", "energy_above_hull_meV_per_atom": 75, "magnetic_order": "antiferromagnetic"}, "notes_on_the_results": {"notes": ["Every transition is moved down by 0.02 eV, which makes the least direct gap 2.54 eV, as in HSE06. That is also its band gap, to within 0.02 eV.", "The transition across r²SCAN+U's least direct gap is forbidden or nearly so: its Kane energy 2|p|²/m is under 0.01 eV. The first transition at that point whose mean Kane energy is 1 eV or more lies 2.31 eV higher.", "Some polarisation reaches 1 per μm at 2.65 eV, and each has done so by 3.18 eV. But they don't all reach it at once until 4.67 eV.", "Up to 10 eV, the mean ε₂, smoothed by 0.1 eV, has peaks of 0.21 at 2.7 eV, 0.26 at 3.6 eV and 4.1 at 5.7 eV.", "The mean index rises by 0.0634 from 656 to 486 nm, for an Abbe number of 15.2, which doesn't count, since the crystal absorbs at or near those wavelengths.", "Sunlight (AM1.5G) offers 5.9 mA/cm² above the band gap of 2.53 eV, of which a film 500 nm thick on a mirror, with no reflection at its front, absorbs 2.6. With only the radiative loss of a perfect absorber with that gap, a film's efficiency would be 5.3%.", "HSE06 can hold up moments and open a false gap in a compound of a 4d or 5d metal that is really a metal, as many ruthenates and molybdates are.", "The remaining notes are on the crystal's structure and ground state.", "The lowest calculated mixture of competing phases rests on the fitted energy of W, with which that metal's compounds are usually off by 0.1 eV for each of its atoms, and seldom by over 0.3. Alloys and other metal-rich compounds of W are left out in r²SCAN+U, and one of them might lower the mixture."]}, "run_times": {"this_property": ["HSE06 single point with band energies, 2 runs (40 atoms, 16 k-points, bands at 6 k-points, spin-polarised): 1.7 to 1.9 min each on 16 vCPUs (Intel Xeon).", "PBEsol+U single point, 2 runs (40 atoms, 6 k-points, spin-polarised): 11 to 13 s each on 4 vCPUs (Intel Xeon).", "PBEsol+U search for the lowest filling of the orbitals (40 atoms, 6 k-points, spin-polarised, light settings): 2.5 min on 4 vCPUs (Intel Xeon).", "r²SCAN+U single point with independent-particle optics (40 atoms, 80 k-points, 256 bands, k·p interpolation between the k-points, spin-polarised): 3.7 min on 16 vCPUs (Intel Xeon).", "r²SCAN+U single point with independent-particle optics (40 atoms, 80 k-points, 1 k-point for the optics, 79 empty bands, spin-polarised): 58 s on 16 vCPUs (Intel Xeon).", "Together these used 2.4 vCPU-hours."]}}